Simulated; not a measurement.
{"formula": "HfPt6Cu5", "space_group": "Cmmm", "property": "Bader charges", "method": {"name": "r²SCAN, with Bader's analysis of the density", "program": "our DFT code", "known_error": "In our tests on over 100 crystals, our DFT code's and VASP's mean charges of an element differed by 0.01 e in the median, and by about 0.3 e at most, in perchlorates, where our DFT code's match a calculation with all the electrons."}, "notes": ["Sites are numbered by element in the order of the structure's list, and are given only where an element's atoms differ by 0.05 e or more.", "A Bader charge is not an oxidation state: in a salt it's usually smaller, and in an alloy it also counts how the atoms share the space.", "Our own script averages the atoms' charges, and gives any maximum of the density on a bond between two like atoms of a non-metal or metalloid to those atoms.", "Electrons between the atoms, as in an electride, count as an atom's unless the density has a maximum there.", "The values leave out spin–orbit coupling."], "structure": {"cell": {"a": 3.941, "b": 11.783, "c": 7.308}, "sites": [["Hf", "2a", 0, 0, 0], ["Pt", "4l", 0, 0.5, 0.2536], ["Pt", "8n", 0, 0.1687, 0.2571], ["Cu", "2d", 0, 0, 0.5], ["Cu", "4i", 0, 0.3263, 0], ["Cu", "4j", 0, 0.3376, 0.5]], "relaxed_in": "r²SCAN", "starting_structure": "a calculated one from the Alexandria database"}, "values": {"mean_charges_e": {"Hf": 1.95, "Pt": -0.6, "Cu": 0.33}, "charges_of_unlike_sites_e": {"Pt1": -0.69, "Pt2": -0.56, "Cu1": 0.38, "Cu2": 0.27, "Cu3": 0.37}, "mean_basin_volumes_Å3": {"Hf": 11.2, "Pt": 17.7, "Cu": 10.5}}, "ground_state": {"method": "r²SCAN", "program": "our DFT code", "energy_above_hull_meV_per_atom": 32, "magnetic_order": "none"}, "run_times": {"this_property": ["Our DFT code, r²SCAN single point with Bader charges (12 atoms, 540 k-points): 13 s on 16 vCPUs (AMD EPYC)."]}}